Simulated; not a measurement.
{"material": "amorphous Si₆₆N₂₆C₈ at 2.588 g/cm³", "nominal_atomic_percent": {"C": 8.0, "N": 26.0, "Si": 66.0}, "how_its_cells_were_made": "Learned potentials (NEPs) cooled 6 melts of about 100 atoms (starting temperature 3300 to 4100 K) at 7.5 to 35 K/ps, at the stated density. Of several coolings of each, the amorphous one of lowest energy was annealed by the learned potential PET-MAD. The amorphous ones were 5 from NEP89 and 1 from the NEP fitted to PBEsol. VASP, in r²SCAN+rVV10 without spin, then relaxed each glass's atoms at 0 K. Springs hindered gas molecules from forming while it was hot. The density is an input. So fast a quench leaves far more dangling bonds than a real film has, and the composition may really crystallise or unmix.", "cell": "Number 1 of 6. One cell's values scatter about the glass's.", "atoms_in_the_cell": {"C": 8, "N": 26, "Si": 66}, "structure": {"method": "A learned potential's quench, last relaxed in r²SCAN+rVV10 by our DFT code.", "cubic_cell_side_angstrom": 11.408, "positions_angstrom": {"C": [[6.0, 6.55, 9.26], [6.53, 2.72, 5.8], [8.09, 4.1, 8.22], [4.64, 3.65, 8.57], [0.19, 6.87, 11.05], [9.78, 1.39, 9.15], [10.97, 4.25, 9.52], [6.26, 10.95, 5.12]], "N": [[8.79, 9.18, 7.81], [1.91, 8.99, 5.49], [6.9, 2.78, 1.54], [11.0, 9.29, 6.81], [0.05, 6.62, 2.58], [6.01, 8.76, 7.21], [9.58, 0.28, 6.28], [2.86, 1.2, 8.16], [1.09, 4.41, 0.83], [10.86, 8.87, 4.04], [0.35, 6.76, 5.62], [11.05, 9.32, 1.27], [3.92, 10.42, 6.65], [8.86, 6.23, 10.15], [1.98, 8.65, 2.87], [1.96, 3.35, 9.63], [8.86, 3.31, 11.1], [6.57, 4.36, 10.58], [10.78, 6.91, 8.24], [3.15, 6.46, 4.25], [6.81, 1.37, 10.42], [3.92, 1.74, 10.91], [5.21, 0.27, 8.9], [10.97, 9.29, 9.72], [0.13, 2.02, 0.16], [4.52, 8.47, 4.74]], "Si": [[5.33, 6.95, 1.91], [7.19, 2.85, 11.23], [1.12, 4.15, 8.2], [2.08, 7.3, 10.59], [9.21, 4.41, 6.75], [6.27, 11.12, 3.28], [5.24, 9.61, 5.85], [6.3, 0.94, 6.3], [8.59, 11.02, 2.99], [7.59, 6.33, 1.91], [7.67, 7.22, 4.09], [0.29, 8.49, 5.49], [10.55, 6.02, 9.71], [9.47, 4.26, 0.99], [5.22, 0.62, 10.56], [9.15, 5.59, 4.86], [10.26, 10.95, 1.31], [3.77, 5.96, 0.31], [0.28, 8.39, 2.62], [5.07, 5.0, 9.97], [11.19, 3.17, 6.46], [8.13, 3.08, 4.85], [1.95, 1.12, 4.82], [1.41, 0.26, 7.72], [3.09, 3.14, 5.25], [2.84, 8.17, 4.34], [5.14, 7.32, 7.76], [0.71, 3.47, 10.81], [5.13, 9.37, 2.08], [9.1, 9.12, 4.24], [2.68, 4.32, 1.58], [5.0, 9.77, 11.21], [6.98, 0.52, 8.74], [2.67, 7.62, 8.23], [0.0, 5.72, 1.09], [8.44, 7.47, 11.34], [3.38, 2.41, 9.35], [5.24, 5.52, 6.23], [2.62, 9.54, 11.04], [9.42, 1.04, 4.69], [10.55, 1.14, 7.5], [10.7, 0.75, 10.63], [0.28, 1.38, 1.81], [9.41, 9.96, 6.38], [2.84, 9.84, 1.95], [5.26, 3.19, 4.49], [0.79, 6.37, 7.32], [3.46, 4.34, 7.21], [9.44, 3.17, 9.42], [11.38, 2.18, 4.23], [7.81, 3.89, 2.54], [4.3, 0.45, 7.49], [2.42, 9.67, 7.0], [7.51, 5.39, 9.49], [6.3, 3.75, 7.41], [6.5, 8.19, 10.2], [3.65, 2.16, 1.21], [10.63, 8.45, 11.23], [7.19, 9.46, 8.38], [10.37, 8.59, 8.25], [2.38, 0.65, 2.51], [5.64, 1.95, 2.45], [2.35, 4.95, 3.88], [4.97, 6.8, 4.26], [0.08, 5.75, 4.18], [0.81, 10.56, 9.83]]}}, "density": {"method": "It's an input.", "g_per_cm3": 2.59}, "pressure": {"method": "The static pressure at that density, in r²SCAN+rVV10 by our DFT code.", "known_error": "It was within 1.5 GPa of VASP's in 19 films. It depends on the quench, and isn't a prediction of a deposited film's stress.", "gpa": -2.2}, "thermal_conductivity": {"method": "Calculated by the harmonic theory of Allen and Feldman, in r²SCAN+rVV10 without spin, by our plane-wave PAW DFT code. That relaxed the cell's atoms again at its volume, to 0.003 eV/Å, and found its force constants by perturbation theory, at 500 eV and the k-point (¼, ¼, ¼). They were interpolated to 4×4×4 wavevectors. The long-ranged forces of the Born charges are left out in this cell, where the filled and empty levels at that k-point, which may be a defect's, lie within 0.5 eV, and the levels there are smeared by 0.05 eV. A mode's diffusivity sums its couplings to the others by the heat flux, and we gave that sum's delta function a Gaussian's standard deviation of 1.4 meV, which is four spacings of the lower half of the modes. The modes have Bose–Einstein statistics, and the structure is frozen at every temperature. Anharmonicity, the long free paths of sound waves, any electrons' heat and a film's interfaces are left out.", "known_error": "It failed its check, and can read far too low. For 17 films of silicon nitride, silicon and carbon at room temperature, it gave a median 0.7 of the measured value, and 0.4 to 1.0 for eight in ten. It told them apart no better than one constant does. Hydrogenated silicon came out at a third of the measured value, and a bulk diamond-like carbon at under a tenth. Three carbon films read 0.8 to 1.5 at room temperature, and 0.4 to 0.9 at 100 K.", "cautions": ["Some of these results are doubtful; see the notes after them."], "at_300_k_w_per_m_k": 0.855, "along_x_y_and_z_at_300_k_w_per_m_k": [0.798, 0.839, 0.929], "by_temperature_w_per_m_k": {"100 K": 0.432, "150 K": 0.618, "200 K": 0.735, "250 K": 0.808, "300 K": 0.855, "400 K": 0.91, "500 K": 0.939, "600 K": 0.956}, "notes_on_the_results": {"cautions": ["In this cell, halving or doubling the Gaussian changes the value at 100 K by 12%."]}}, "run_times": ["r²SCAN+rVV10 relaxation, perturbation theory and Allen–Feldman sums in our DFT code (100 atoms): 631 s on 16 vCPUs (AMD EPYC)."]}